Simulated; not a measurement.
{"formula": "GdCuOTe", "space_group": "P4/nmm", "property": "Bader charges", "method": {"name": "r²SCAN, with Bader's analysis of the density", "program": "our DFT code", "known_error": "In our tests on over 100 crystals, our DFT code's and VASP's mean charges of an element differed by 0.01 e in the median, and by about 0.3 e at most, in perchlorates, where our DFT code's match a calculation with all the electrons."}, "notes": ["A Bader charge is not an oxidation state: in a salt it's usually smaller, and in an alloy it also counts how the atoms share the space.", "Our own script averages the atoms' charges, and gives any maximum of the density on a bond between two like atoms of a non-metal or metalloid to those atoms.", "The values leave out spin–orbit coupling.", "The remaining notes are on the crystal's structure and ground state.", "The gap in r²SCAN is typically 20 to 30% too narrow, by our tests.", "With spin–orbit coupling a gap in r²SCAN is usually too narrow, so it needn't be nearer the real one than the gap without.", "r²SCAN can choose the wrong magnetic order, or give one to a crystal that really has none."], "values": {"mean_charges_e": {"Gd": 2.04, "Cu": 0.24, "O": -1.37, "Te": -0.9}, "mean_basin_volumes_Å3": {"Gd": 16.0, "Cu": 14.2, "O": 12.9, "Te": 32.6}}, "structure": {"origin_choice": 2, "cell": {"a": 4.021, "c": 9.378}, "sites": [["Gd", "2c", 0.25, 0.25, 0.3818], ["Cu", "2a", 0.75, 0.25, 0], ["O", "2b", 0.75, 0.25, 0.5], ["Te", "2c", 0.25, 0.25, 0.8167]], "relaxed_in": "r²SCAN", "starting_structure": "a calculated one from the Open Quantum Materials Database"}, "ground_state": {"method": "r²SCAN", "program": "our DFT code", "energy_above_hull_meV_per_atom": 33, "magnetic_order": "antiferromagnetic"}, "run_times": {"this_property": ["Our DFT code, r²SCAN single point with Bader charges (8 atoms, 256 k-points, spin-polarised): 2.1 min on 4 vCPUs (Intel Xeon)."]}}